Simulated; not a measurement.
{"formula": "AuSeO3", "space_group": "P-1", "property": "point defect", "of": {"defect": "Cl on O's site", "site": ["O", "2i", 0.3893, 0.0554, 0.8208]}, "method": {"name": "HSE06 supercell at one k-point, with the atoms held where r²SCAN+rVV10 left them after a search in PBEsol, and corrected for its size, with a higher spin's energy counted from its closed shell's by a second code", "program": "VASP 6.6.1, with our DFT code for the band gap and the permittivities, our DFT code for the energy of a higher spin against its closed shell, and pydefect 0.10.1 for the correction", "known_error": "Twenty donors' levels were 0.13 eV from measured ones on average, but the eight deeper than 0.1 eV were 0.3 off and the worst 1.2. None of those checks against measurement had a state whose energy was counted from its closed shell's by a second code, as one is here."}, "notes": ["Charges from +1 to −1 were calculated, in a supercell of 60 atoms whose images lie 9.7 Å apart. There, at one mean-value k-point, away from Γ, VASP relaxed 13 defect structures with PBEsol, and then, with r²SCAN+rVV10, the best at each charge that the defect held. A relaxation stops, often at its first step in the second functional, once it is predicted to gain under 4 meV more in the first or 8 meV in the second, and that gain is counted. One that runs out of steps may have up to 50 meV left. The size correction (after Kumagai and Oba) uses a static permittivity of 4.7 to 10.0 by axis. Of three sites it is on the one that is lowest at a charge of +1, by 0.13 and 0.44 eV in PBEsol. Its other charges were started only there, and on another site its levels may differ.", "The remaining notes are on the crystal's structure and ground state.", "In our tests on compounds of Rh, Ir, Pd, Pt or Au with oxygen or a halogen, the gap in r²SCAN+rVV10 was typically 30 to 50% narrower than HSE06's, which may itself be too wide.", "With spin–orbit coupling a gap in r²SCAN+rVV10 is usually too narrow, so it needn't be nearer the real one than the gap without."], "caution": "Some of these results are doubtful; see the notes after them.", "structure": {"cell": {"a": 4.481, "b": 4.754, "c": 7.35, "alpha": 80.81, "beta": 79.92, "gamma": 87.64}, "sites": [["Au", "1a", 0, 0, 0], ["Au", "1b", 0, 0, 0.5], ["Se", "2i", 0.4573, 0.6063, 0.2477], ["O", "2i", 0.1781, 0.6284, 0.1081], ["O", "2i", 0.265, 0.663, 0.4571], ["O", "2i", 0.3893, 0.0554, 0.8208]], "relaxed_in": "r²SCAN+rVV10", "starting_structure": "a calculated one from the Alexandria database"}, "values": {"host_band_gap_eV": 2.28, "stable_charges": [1, 0, -1], "transition_levels": [{"charges": "+1/0", "above_valence_band_eV": null, "below_conduction_band_eV": null}, {"charges": "0/-1", "above_valence_band_eV": 1.9, "below_conduction_band_eV": 0.38}]}, "ground_state": {"method": "r²SCAN+rVV10", "program": "our DFT code", "energy_above_hull_meV_per_atom": 33, "magnetic_order": "none"}, "notes_on_the_results": {"notes": ["VASP then ran HSE06 on three of the defect's structures and on the perfect cell, with the atoms held. Those are the states that were stable in r²SCAN or might become so, and the hybrid hasn't tested any other charge. The valence-band top is the perfect cell's highest level, moved by r²SCAN's step from its k-point to the true top, and the gap of 2.3 eV is HSE06's by our DFT code. These values leave out spin–orbit coupling, which narrows the ground state's gap by 0.14 eV.", "As the Fermi level rises through the gap, the defect's charge goes from +1 to 0, then −1. (0/−1) lies 1.90 eV above the valence-band top and 0.38 eV below the conduction-band bottom.", "At a charge of +1, it has 1 Au at 2.26 Å and 1 Se at 2.60 Å, where O had 1 Se at 1.74 Å and 1 Au at 1.99 Å, and lies 0.4 Å off the site, and one Se atom has moved 1.0 Å away from the defect's site. At a charge of 0, with one unpaired electron and 45% of the atoms' spin on one Au, it has 1 Au at 2.25 Å and 1 Se at 2.74 Å, where O had 1 Se at 1.74 Å and 1 Au at 1.99 Å, and lies 0.4 Å off the site, and one Se atom has moved 1.0 Å away from the defect's site. At a charge of −1, with two unpaired electrons and 50% of the atoms' spin on two Au, it has 1 Au at 2.34 Å, 1 Se at 2.55 Å and 1 O at 2.80 Å, where O had 1 Se at 1.74 Å, 1 Au at 1.99 Å and 1 O at 2.56 Å, and lies 0.4 Å off the site, and one Se atom has moved 0.9 Å away from the defect's site.", "Where a closed shell's last filled and first empty orbitals lay close in energy and were at least partly localised, our DFT code relaxed it in r²SCAN+rVV10 both without spin and as a triplet. For the charge of −1, where they lay 0.57 eV apart, the triplet was then relaxed in VASP too, and there it lies 0.20 eV higher than the closed shell once the spread carriers have moved with the band edges (0.25 eV lower before). So the spin at −1 is unsure in r²SCAN+rVV10. Our DFT code then ran HSE06 on both spins, each held at its own structure in r²SCAN+rVV10. The higher spin's energy is VASP's for the closed shell plus our DFT code's difference, and its atoms' spins are our DFT code's, by Hirshfeld's partition. In HSE06 the triplet at −1 is 0.32 eV lower than the closed shell, and takes its place. At the closed shell's structure instead, the triplet lies 1.16 eV higher than the closed shell. No state with opposed spins and no net moment was sought.", "At a charge of 0, HSE06 leaves a force of 1.0 eV/Å, net of any in the perfect cell, on an atom, so that state might gain up to some tenths of an eV by relaxing.", "Each charge's spin was chosen at a k-point that splits degenerate levels, and in PBEsol unless another came close there or a triplet was run as above, so a higher one may be the true one. Only the nearest neighbours are listed, so longer bonds may be left out.", "In the study in r²SCAN, the last electron at a charge of −1 is bound hardly more deeply, if at all, than one that traps itself in the perfect crystal, which gains 0.46 eV with its self-interaction avoided. So it may belong or pass to the host, and that charge may not be stable.", "At one or more charges, the potentials at the distant atoms, on which the correction for the supercell's size is aligned, disagree among themselves. So that correction is unusually uncertain there, and the values that it's likeliest to spoil aren't given.", "The remaining notes are on the crystal's structure and ground state.", "The crystal's relaxation moved far from the starting structure.", "Learned potentials relaxed some other structures of this formula and put them higher, and DFT didn't calculate them, so one may still be lower."]}, "run_times": {"this_property": ["Our DFT code, r²SCAN single point (10 atoms, 72 k-points): 12 s on 4 vCPUs (AMD EPYC).", "Our DFT code, r²SCAN single point (10 atoms, 280 k-points): 10 s on 16 vCPUs (AMD EPYC).", "Our DFT code, r²SCAN single point with band energies (10 atoms, 72 k-points, bands at 239 k-points): 7 s on 16 vCPUs (AMD EPYC).", "Our DFT code, r²SCAN single point with band energies (10 atoms, 72 k-points, bands at 67 k-points): 24 s on 4 vCPUs (AMD EPYC).", "Our DFT code, HSE06 single point with band energies (10 atoms, 108 k-points, bands at 6 k-points): 2.3 min on 16 vCPUs (AMD EPYC).", "Our DFT code, r²SCAN single point with band energies (10 atoms, 126 k-points, bands at 4 k-points): 14 s on 4 vCPUs (AMD EPYC).", "Our DFT code, r²SCAN DFPT Γ-point phonons, permittivity and Born charges with their ground state (10 atoms, 168 k-points, further k-points of its own for the field's response): 67 s on 16 vCPUs (AMD EPYC).", "pydefect, finite-size charge corrections, 18 runs: 2 to 4 s each on 4 vCPUs, summing to 43 s.", "Our DFT code, r²SCAN+rVV10 relaxation of a supercell's atoms, to compare its spins, 2 runs (60 atoms, 1 k-point): 3.5 min (5 steps) and 17 min (spin-polarised, 13 steps) on 4 vCPUs (Intel Xeon).", "Our DFT code, HSE06 single point of a supercell, to compare its spins, 3 runs (60 atoms, 1 k-point): from 6.5 min to 22 min (spin-polarised) on 4 vCPUs (Intel Xeon), summing to 36 min.", "Its runs, timed or not, include those on the perfect crystal, and the semilocal search for the defect's structures."]}}